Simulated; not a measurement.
{"formula": "C15H15IN2O4", "space_group": "Cc", "property": "refractive index and optical absorption", "method": {"name": "r²SCAN+rVV10 by independent particles, moved to HSE06's gap, without excitons, local fields, phonons or spin–orbit coupling", "program": "dft", "known_error": "In our tests on three crystals of molecules or rare-gas atoms the refractive index was 6 to 9% too high, partly because their relaxed cells are denser than the measured ones."}, "notes": ["Local fields, which are strong in a molecule or a molecular ion, would lower the index most along its bonds, and can halve the birefringence, though they hardly changed a carbonate's.", "The onsets rest on HSE06's gap, which is too narrow in such crystals, and leave out excitons, which lower a real edge and so take back much of that error, or reverse it. In our two tests, that gap lay 0.3 and 0.4 eV above the measured edge of absorption.", "Coordinates of k are in the reciprocal axes of the conventional cell.", "The remaining notes are on the crystal's structure and ground state.", "In a crystal of molecules, the gap in r²SCAN+rVV10 was typically 35 to 45% narrower than by G₀W₀ in our tests."], "values": {"refractive_index_at_long_wavelengths": 1.86, "electronic_permittivity": 3.46, "refractive_index_at_589_nm": 1.97, "refractive_index_at_589_nm_by_polarisation": {"along b": 1.69, "at 5° from c": 1.9, "nearly perpendicular to the bc plane": 2.27}, "birefringence_at_long_wavelengths": 0.448, "birefringence_at_589_nm": 0.58, "abbe_number": 8.8, "onset_of_direct_absorption_at_1_per_μm_eV": 3.35, "onset_above_band_gap_eV": 0.03, "onset_of_direct_absorption_at_10_per_μm_eV": 3.35, "direct_absorption_at_589_nm_per_μm": 0, "efficiency_of_an_ideal_solar_cell_0.5_μm_thick_by_direct_absorption_percent": 2.0}, "structure": {"cell": {"a": 10.084, "b": 12.04, "c": 12.889, "beta": 102.81}, "sites": [["C", "4a", 0, 0.0119, 0], ["C", "4a", 0.0266, 0.3732, 0.8907], ["C", "4a", 0.0496, 0.0541, 0.8281], ["C", "4a", 0.1311, 0.0452, 0.0491], ["C", "4a", 0.1506, 0.3423, 0.5501], ["C", "4a", 0.1504, 0.2581, 0.2183], ["C", "4a", 0.1619, 0.2125, 0.3197], ["C", "4a", 0.1786, 0.088, 0.8787], ["C", "4a", 0.2204, 0.0829, 0.9892], ["C", "4a", 0.2664, 0.269, 0.1762], ["C", "4a", 0.2862, 0.1743, 0.376], ["C", "4a", 0.3256, 0.478, 0.8326], ["C", "4a", 0.3894, 0.2275, 0.2316], ["C", "4a", 0.4009, 0.1778, 0.3316], ["C", "4a", 0.4582, 0.4844, 0.3876], ["H", "4a", 0.0165, 0.0554, 0.7422], ["H", "4a", 0.0294, 0.3184, 0.0931], ["H", "4a", 0.1048, 0.2606, 0.5549], ["H", "4a", 0.0781, 0.4893, 0.5703], ["H", "4a", 0.0717, 0.2052, 0.3516], ["H", "4a", 0.0971, 0.4047, 0.752], ["H", "4a", 0.1627, 0.0412, 0.135], ["H", "4a", 0.1314, 0.3675, 0.4668], ["H", "4a", 0.2606, 0.3358, 0.5813], ["H", "4a", 0.2575, 0.3068, 0.0988], ["H", "4a", 0.2946, 0.137, 0.4537], ["H", "4a", 0.3006, 0.4783, 0.7457], ["H", "4a", 0.3227, 0.1068, 0.0288], ["H", "4a", 0.3287, 0.4558, 0.0116], ["H", "4a", 0.4776, 0.2353, 0.197], ["O", "4a", 0.0261, 0.2881, 0.164], ["O", "4a", 0.0493, 0.3902, 0.9889], ["O", "4a", 0.0909, 0.4199, 0.6103], ["O", "4a", 0.4169, 0.4755, 0.0611], ["N", "4a", 0.1185, 0.4044, 0.834], ["N", "4a", 0.2404, 0.4436, 0.8872], ["I", "4a", 0.3161, 0.1432, 0.7891]], "relaxed_in": "r²SCAN+rVV10", "starting_structure": "a measured one from the Crystallography Open Database"}, "ground_state": {"method": "r²SCAN+rVV10", "program": "dft", "energy_above_hull_meV_per_atom": 256, "magnetic_order": "none"}, "notes_on_the_results": {"notes": ["Every transition is moved up by 0.73 eV, which makes the least direct gap 3.35 eV, as in HSE06. The band gap in HSE06 is 3.32 eV, and without phonons nothing is absorbed between the two.", "The transition across r²SCAN+rVV10's least direct gap, at the zone-boundary point k = (0, 1, 0), is allowed: its Kane energy 2|p|²/m is 1.10 eV, as a mean over polarisations. Several states lie at each end, and the Kane energy is summed over those at one end.", "The polarisations' onsets lie close together: their spread, from where one reaches 1 per μm to where all do, is 0.06 eV.", "Up to 10 eV, the mean ε₂, smoothed by 0.1 eV, has 7 peaks, of which the lowest in energy and the most prominent are 5.1 at 3.4 eV, 2.6 at 5.3 eV, 3.2 at 6.0 eV and 2.8 at 7.8 eV.", "The remaining notes are on the crystal's structure and ground state.", "Its volume ends 6% smaller than in the measured structure from which it began. The calculation leaves out thermal and zero-point expansion."]}, "run_times": {"this_property": ["HSE06 single point with band energies (74 atoms, 18 k-points, bands at 4 k-points): 85 s on 32 vCPUs (Intel Xeon).", "r²SCAN+rVV10 single point with independent-particle optics (74 atoms, 24 k-points, 12-point k-mesh for the optics, 308 bands, k·p interpolation between the k-points): 2.4 min on 16 vCPUs (Intel Xeon).", "r²SCAN+rVV10 single point with independent-particle optics (74 atoms, 24 k-points, 1 k-point for the optics, 105 empty bands): 74 s on 16 vCPUs (Intel Xeon).", "Together these used 1.7 vCPU-hours."]}}